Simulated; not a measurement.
{"formula": "SrHgPaCl6", "space_group": "P-31c", "property": "magnetic ground state among collinear orders", "method": {"name": "r²SCAN+rVV10", "program": "dft", "known_error": "On compounds of Ce, Yb and the actinides in our tests, it told rightly whether a magnet has a net moment or is an antiferromagnet in 29 of 41, and gave moments to 30 of 43 that have no magnetic order. Its competing phases and elements may have used any of our builds. Put on one zero, their energies agreed within 0.13 meV per atom in nine of ten, but about one magnetic run in fifty ended in another state."}, "notes": ["The moments are spins alone, and a site's is that within a sphere whose radius is about 0.4 of its atom's shortest bond.", "The values with spin–orbit coupling rest on a further run, with no atom moved and the spins started along c. All the others leave it out.", "Few compounds of Pa have been made, so a missing competing phase is likelier than usual.", "A partly filled 5f shell has several states in r²SCAN, and a calculation can end in one that is up to 0.1 eV per atom above the lowest, with another gap and another ranking of the magnetic orders.", "The moments on protactinium are the spins alone, without the orbital moment, which opposes the spin and is usually as large or larger. The real moments on protactinium, and their order, may be quite different, or they may vanish.", "This is the lowest state found from 12 collinear starts.", "r²SCAN puts the filled 5f levels of protactinium too high and the empty ones too low, so the real gap may be much wider than r²SCAN's, as it was by 1.5 to 2 eV in our tests of three dioxides.", "With spin–orbit coupling a gap in r²SCAN+rVV10 is usually too narrow, so it needn't be nearer the real one than the gap without."], "caution": "Some of these results are doubtful; see the notes after them.", "structure": {"cell": {"a": 7.498, "c": 13.298}, "sites": [["Sr", "2c", "1/3", "2/3", 0.25], ["Hg", "2b", 0, 0, 0], ["Pa", "2d", "2/3", "1/3", 0.25], ["Cl", "12i", 0.0243, 0.4047, 0.6337]], "relaxed_in": "r²SCAN+rVV10", "starting_structure": "a calculated one from the Alexandria database"}, "values": {"magnetic_order": "ferromagnetic", "kind_of_order_is_decided_in_this_method": false, "net_moment_μB_per_formula_unit": 1.0, "magnetisation_T": 0.036, "site_moments_μB": {"Pa": 0.93}, "with_spin_orbit": {"sizes_of_spin_moments_μB": {"Pa": 0.86}, "net_spin_moment_μB_per_formula_unit": 0.93}, "without_it_on_the_same_k_points": {"sizes_of_spin_moments_μB": {"Pa": 0.93}, "net_spin_moment_μB_per_formula_unit": 1.0}}, "ground_state": {"method": "r²SCAN+rVV10", "program": "dft", "energy_above_hull_meV_per_atom": 136}, "notes_on_the_results": {"notes": ["The crystal's relaxation moved far from the starting structure.", "The crystal's strongest bonds, judged by their lengths, formed layers before its relaxation, and now form a three-dimensional network.", "The magnetic order is undecided, since the lowest states are too close to rank with confidence. One of them has opposed spins and no net moment, and the values are for another. The spins lie 7.5 Å or more apart and hardly couple, so they would be paramagnetic at all but the lowest temperatures."]}}